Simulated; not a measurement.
{"formula": "NbIr2Te6", "space_group": "C2/m", "property": "electric field gradients and quadrupole couplings", "method": {"name": "r²SCAN+rVV10", "program": "dft", "known_error": "These runs use's own PAW data, which differ from the ground state's."}, "notes": ["The gradients are for atoms at rest. Vzz is the tensor's principal value of largest size. A coupling is the size of eQVzz/h, for the isotope's tabulated quadrupole moment Q (Stone, IAEA, INDC(NDS)-0833, 2021). A site's number counts its element's sites in the structure's order.", "Spin–orbit coupling is left out, which can move the gradients at and beside Ir and Te. In our tests it moved some heavy elements' by next to nothing, and Bi's in Bi₂Se₃ by over half."], "caution": "Some of these results are doubtful; see the notes after them.", "structure": {"cell": {"a": 20.224, "b": 3.921, "c": 5.754, "beta": 90.75}, "sites": [["Ir", "4i", 0.3367, 0, 0.4783], ["Nb", "2a", 0, 0, 0], ["Te", "4i", 0.1201, 0, 0.7896], ["Te", "4i", 0.2165, 0, 0.2746], ["Te", "4i", 0.4518, 0, 0.6984]], "relaxed_in": "r²SCAN+rVV10", "starting_structure": "a calculated one from the Open Quantum Materials Database"}, "values": {"sites": {"Ir": {"Vzz_1e21_V_per_m2": 9.07, "asymmetry": 0.5, "Vzz_axis": "at 46° to its shortest bond (to Te)", "isotope": "191Ir", "quadrupole_coupling_size_MHz": 179, "highest_NQR_line_MHz": 93.1}, "Nb": {"Vzz_1e21_V_per_m2": -6.76, "asymmetry": 0.79, "isotope": "93Nb", "quadrupole_coupling_size_MHz": 52.3, "highest_NQR_line_MHz": 8.25}, "Te1": {"Vzz_1e21_V_per_m2": -14.9, "asymmetry": 0.54}, "Te2": {"Vzz_1e21_V_per_m2": 13.3, "asymmetry": 0.97}, "Te3": {"Vzz_1e21_V_per_m2": 27.1, "asymmetry": 0.79}}}, "ground_state": {"method": "r²SCAN+rVV10", "program": "dft", "energy_above_hull_meV_per_atom": 88, "magnetic_order": "none"}, "notes_on_the_results": {"notes": ["By Löwdin's projections in the DFT code, Ir's d orbitals hold 8.13 electrons, and dxy + dx²−y² − (dxz + dyz)/2 − dz² is +0.02, with z along the axis of Vzz. These counts move charge from anions to cations, so they compare only between sites with like neighbours, and to about 0.03 electron. A positive imbalance makes Vzz more positive, but uneven p orbitals, which aren't counted, often outweigh it.", "The gradient at Ir is less sure than the known error says.", "At Nb, Te1, Te2 and Te3, a coarser mesh of k-points may change the gradient by up to a quarter, or by 0.04 × 10²¹ V/m² where it is small.", "Where the asymmetry is near 1, Vzz's sign and axis say little."]}, "run_times": {"this_property": ["r²SCAN+rVV10 single point with electric field gradients (9 atoms, 1,750 k-points): 44 s on 16 vCPUs (Intel Xeon).", "r²SCAN+rVV10 single point with electric field gradients on a coarser k-mesh as a check (9 atoms, 972 k-points): 3.2 min on 4 vCPUs (Intel Xeon).", "r²SCAN+rVV10 single point (9 atoms, 400 k-points): 16 s on 16 vCPUs (AMD EPYC).", "Together these used 29 vCPU-minutes."]}}